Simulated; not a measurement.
{"formula": "Na3MoO3F3", "space_group": "R3", "property": "second-order optical susceptibility", "method": {"name": "r²SCAN perturbation theory to third order, for the electrons at low frequency with the ions held", "program": "The DFT code, with our own scripts for the figures over directions", "known_error": "In our tests on 17 crystals with gaps over 1.5 eV in r²SCAN, a main entry was typically 15% from the one measured with infrared light and at worst 3 times it, in NaNO₂, and small entries were far rougher."}, "notes": ["The response has local fields but no excitons, and keeps r²SCAN's own gap, which is about 4.5 eV on its k-mesh, though a mesh can miss the band edges.", "d is half of χ⁽²⁾, in Voigt's notation with x along a and z along c. Symmetry, and Kleinman's at low frequency, gives the entries that aren't listed, and all change sign in the inverted crystal.", "A powder's d is Kurtz and Perry's root mean square over orientations, which ignores phase matching. The largest d is a size, without its sign.", "Miller's ratio is the powder's d over the cube of the mean linear susceptibility.", "The remaining notes are on the crystal's structure and ground state.", "In a wide-gap oxide of Ti, V, Nb, Ta, Mo or W, the gap in r²SCAN is typically 0 to 15% below the measured edge of absorption, by our tests."], "structure": {"cell": {"a": 5.591, "c": 14.544}, "sites": [["Na", "3a", 0, 0, 0], ["Na", "3a", 0, 0, 0.2187], ["Na", "3a", 0, 0, 0.502], ["Mo", "3a", 0, 0, 0.7279], ["O", "9b", 0.029, 0.4064, 0.4448], ["F", "9b", 0.0796, 0.6916, 0.291]], "relaxed_in": "r²SCAN", "starting_structure": "a measured one from the Crystallography Open Database"}, "values": {"powder_d_pm_per_V": 1.2, "largest_d_with_pump_and_harmonic_polarised_alike_pm_per_V": 2.16, "light_polarised_for_that_d": "along c", "d_pm_per_V": {"d33": -2.16, "d31": -0.55, "d22": 0.16, "d11": -0.16}, "refractive_indices_for_light_polarised": {"across c": 1.593, "along c": 1.502}, "miller_ratio_pm_per_V": 0.399}, "ground_state": {"method": "r²SCAN", "program": "dft", "energy_above_hull_meV_per_atom": 0, "magnetic_order": "none"}, "run_times": {"this_property": ["r²SCAN DFPT Raman tensors and χ⁽²⁾ with their ground state (10 atoms, 3×3×3 k-mesh, further k-points of its own for the field's response): 21 s on 16 vCPUs (AMD EPYC)."]}}